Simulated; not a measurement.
{"material": "P6₃/mmc TiSe(10-10) on P-3m1 HfSe₂(0001)", "family": "metals on semiconductors and insulators", "design": {"substrate": "HfSe2", "film": "TiSe", "fit": 1}, "method": "One abrupt interface between two stoichiometric slabs in vacuum, at 0 K, with the film strained to the substrate. Indices are on the axes of each space group's standard setting. Each crystal was relaxed beforehand in r²SCAN+rVV10 in VASP. The learned potential PET-MAD ranked its faces and endings, and with D3 chose the arrangement, and but for magnetic metals and some other magnets set the film's thinning and inner displacements and each slab's far face, which DFT holds as they are. r²SCAN+rVV10 in our DFT code (PAW, 480 eV, dipole correction) relaxed up to 6 Å on each side of the interface, and the same atoms of each slab alone, for up to three pairs of endings. The values are those of the pair with the highest work of separation less the cost of its two cuts, which is the potential's less what the bare slabs gain in DFT. Band edges are those of the unstrained bulk crystals in HSE06, plus any spin–orbit shift from r²SCAN in VASP, lined up by the atoms' potentials in each slab's middle, and followed to the interface along any field there.", "check_against_measurements": {"summary": "The barriers were compared with published measurements on 249 pairs, whatever face was measured and with a pair's two barriers related by its measured gap, and were 0.45 eV off for electrons and 0.53 for holes (root mean square), with the largest misses on wide gaps. Their differences between two substrates under one metal beat predicting none, though for electrons only narrowly without the gaps of over 5 eV, but those between two metals on one substrate didn't: they were 0.44 eV off against 0.38, though 70% of those measured at 0.2 eV or more had the right sign. The works were compared with those of 62 pairs, mostly from liquid drops on ceramics or glass and then raised by 28% (the median by which the solid metals' calculated surface energies exceed their liquids' measured surface tensions), and were 0.76 J/m² too high on average, most of all on nitrides, SiC and diamond, and their differences were worse than predicting none (1.04 against 0.54 J/m²). The dipole is unchecked. Where two metals' barriers were calculated to differ by 0.65 eV or more, the measured difference was typically a third of that, so a ranking of metals is the calculation's, and may not hold in real contacts. The 25 electron barriers that were calculated at 0.6 eV or less, with 1.5 eV or more for holes, were 0.5 eV too low on average. About a fifth of the library was added after this comparison: most of its magnets, ordered alloys and semimetals, every crystal of over 24 atoms, and those with Pr, Nd or a noble gas. Eleven electron barriers with those metals, seven of them Cr's, were then 0.77 eV off, or 0.43 without Cr on BN, which was 2.2 eV too low. Three more were stopped unfinished.", "properties": {"electron barrier": {"bar": "missed, with an error in a change of substrate of 0.63 eV, against a bar of 0.40 and 1.31 for predicting no change", "least_change_taken_as_resolved": "0.65 eV"}, "hole barrier": {"bar": "missed, with an error in a change of substrate of 0.80 eV, against a bar of 0.40 and 1.71 for predicting no change", "least_change_taken_as_resolved": "0.8 eV"}}, "failed": {"a barrier's change between two metals on one substrate": "an error of 0.44 eV, against a bar of 0.40 and 0.38 for predicting no change", "work of separation": "an error in a change of 1.04 J/m², against a bar of 0.45 and 0.54 for predicting no change"}}, "known_limit": "Against measurements of liquid metals on crystals with a gap, this method's works of separation did worse than predicting no change. They are those of ideal, clean faces, and can be many times the measured ones, above all on diamond, SiC and nitrides.", "warnings": ["Nothing tests how far the two crystals would react in time, or whether this interface could be grown. Other faces, endings or oxygen contents can give very different values."], "caution": "Some of these results are doubtful; see the notes after them.", "substrate": {"formula": "HfSe2", "space_group": "P-3m1", "lattice_lengths_A": [3.755, 3.755, 6.19], "face": "(0001)", "cells_in_the_ending": 1, "outer_planes_before_relaxing": "Se, Hf at 1.6 Å", "on_the_relaxed_bare_face": "each element's outermost atom lies at a depth of 0.0 Å for Se and 1.5 Å for Hf", "hse06_gap_eV": 1.0, "r2scan_rvv10_gap_without_spin_orbit_coupling_eV": 0.78, "spin_orbit_coupling_included": true, "bare_ionisation_energy_eV": 5.87, "bare_electron_affinity_eV": 4.87}, "film": {"formula": "TiSe", "space_group": "P6_3/mmc", "lattice_lengths_A": [3.415, 3.415, 6.753], "face": "(10-10)", "cells_in_the_ending": 1, "outer_planes_before_relaxing": "Se, Ti₂ at 1.0 Å, Se at 2.0 Å, Se at 3.0 Å", "on_the_relaxed_bare_face": "each element's outermost atom lies at a depth of 0.0 Å for Se and 1.3 Å for Ti", "note": "The lattice lengths are the unstrained crystal's, and the bare levels the strained film's.", "bare_work_function_eV": 4.02}, "fit": "4 cells of TiSe(10-10) on 7 of HfSe₂(0001), with [1-210] along [1-100], in 85.5 Å² and 148 atoms; the film is strained by −2.7% and −4.8% in the plane and +3.2% along its normal", "values": {"electron_barrier_eV": 0.21, "hole_barrier_eV": 0.78, "work_of_separation_J_per_m2": 0.32, "shortest_distance_across_A": 3.38, "interface_dipole_eV": -1.07}, "standard_errors": {"electron_barrier_eV": 0.2, "hole_barrier_eV": 0.2, "interface_dipole_eV": 0.2}, "definitions": {"electron_barrier_eV": "The substrate's conduction edge less the Fermi level.", "hole_barrier_eV": "The Fermi level less the substrate's valence edge.", "work_of_separation_J_per_m2": "The energy to part the interface into two relaxed slabs, with the film still strained.", "shortest_distance_across_A": "The shortest distance between an atom of the substrate and one of the film.", "interface_dipole_eV": "How far joining raises the film's levels against the substrate's, from where a common vacuum level puts them.", "standard_errors": "Rough allowances for tied endings, a field in a slab, charge in r²SCAN's bands or a semimetal's gap on the k-mesh. They aren't statistical, and leave out the method's own error."}, "search": ["the learned potential PET-MAD, with D3's dispersion, relaxed 32 placings, and has a work of separation of 0.34 J/m² for this one", "HfSe₂ ends, before relaxing and in one cell of its face, in Se, Hf at 1.6 Å", "TiSe ends, before relaxing and in one cell of its face, in Se, Ti₂ at 1.0 Å, Se at 2.0 Å, Se at 3.0 Å"], "other_endings": [], "bonding": "shortest distance across 3.38 Å (Se–Se, the film's atom first); contacts within 1.17 times their covalent radii and 0.7 Å of both atoms' shortest: none", "structure": {"cell_A": [[0.0, 6.503, 0.0], [-13.142, -3.252, 0.0], [0.0, 0.0, 50.4]], "symbols": "Se Hf Se Se Hf Se Se Hf Se Se Hf Se Se Hf Se Se Hf Se Se Hf Se Se Hf Se Se Hf Se Se Hf Se Se Hf Se Se Hf Se Se Hf Se Se Hf Se Se Hf Se Se Hf Se Se Hf Se Se Hf Se Se Hf Se Se Hf Se Se Hf Se Se Hf Se Se Hf Se Se Hf Se Se Hf Se Se Hf Se Se Hf Se Se Hf Se Se Ti Ti Se Se Ti Ti Se Se Ti Ti Se Se Ti Ti Se Se Ti Ti Se Se Ti Ti Se Se Ti Ti Se Se Ti Ti Se Se Ti Ti Se Se Ti Ti Se Se Ti Ti Se Se Ti Ti Se Se Ti Ti Se Se Ti Ti Se Se Ti Ti Se Se Ti Ti Se", "substrate_atoms": 84, "positions_from_the_learned_potential_A": [[-9.39, 1.08, 7.19], [-11.27, -0.01, 8.74], [-11.27, 2.17, 10.3], [-9.39, 1.08, 13.4], [-11.26, -0.0, 14.96], [-11.26, 2.17, 16.51], [-9.39, 1.08, 19.59], [-11.26, -0.0, 21.15], [-11.26, 2.17, 22.7], [-9.37, 1.08, 25.8], [-11.26, -0.01, 27.33], [-11.27, 2.17, 28.87], [-5.63, 1.08, 7.19], [-7.51, -0.01, 8.74], [-7.51, 2.17, 10.3], [-5.63, 1.08, 13.4], [-7.51, -0.0, 14.96], [-7.51, 2.17, 16.51], [-5.63, 1.08, 19.59], [-7.51, -0.0, 21.15], [-7.51, 2.17, 22.7], [-5.63, 1.09, 25.81], [-7.49, 0.01, 27.36], [-7.52, 2.18, 28.96], [-7.51, 4.33, 7.19], [-9.39, 3.25, 8.74], [-9.39, -1.08, 10.3], [-7.51, 4.34, 13.4], [-9.39, 3.25, 14.96], [-9.39, -1.08, 16.51], [-7.51, 4.34, 19.59], [-9.39, 3.25, 21.15], [-9.39, -1.08, 22.7], [-7.5, 4.34, 25.81], [-9.38, 3.24, 27.33], [-9.37, -1.09, 28.87], [-1.88, 1.08, 7.19], [-3.76, -0.01, 8.74], [-3.76, 2.17, 10.3], [-1.88, 1.08, 13.4], [-3.75, -0.0, 14.96], [-3.75, 2.17, 16.51], [-1.88, 1.08, 19.59], [-3.75, -0.0, 21.15], [-3.75, 2.17, 22.7], [-1.87, 1.09, 25.81], [-3.75, -0.02, 27.34], [-3.75, 2.17, 28.85], [-3.76, 4.33, 7.19], [-5.64, 3.25, 8.74], [-5.63, -1.08, 10.3], [-3.75, 4.34, 13.4], [-5.63, 3.25, 14.96], [-5.63, -1.08, 16.51], [-3.75, 4.34, 19.59], [-5.63, 3.25, 21.15], [-5.63, -1.08, 22.7], [-3.75, 4.33, 25.81], [-5.65, 3.26, 27.35], [-5.63, -1.08, 28.94], [-11.27, -2.17, 7.19], [-0.0, 6.5, 8.74], [-0.0, 2.17, 10.3], [-11.26, -2.17, 13.4], [0.0, 0.0, 14.96], [-0.0, 2.17, 16.51], [-11.26, -2.17, 19.59], [0.0, 0.0, 21.15], [-0.0, 2.17, 22.7], [-11.27, -2.17, 25.8], [-0.01, 0.01, 27.36], [-13.12, -1.08, 28.96], [-0.0, 4.33, 7.19], [-1.88, 3.25, 8.74], [-1.88, 5.42, 10.3], [-0.0, 4.34, 13.4], [-1.88, 3.25, 14.96], [-1.88, 5.42, 16.51], [-0.0, 4.34, 19.59], [-1.88, 3.25, 21.15], [-1.88, 5.42, 22.7], [-13.14, 1.09, 25.81], [-1.86, 3.25, 27.36], [-1.87, 5.42, 28.94], [-0.43, 2.19, 43.21], [-1.88, 0.57, 41.84], [-12.13, -2.68, 41.83], [-10.29, 2.19, 41.1], [-0.44, 0.56, 39.88], [-2.13, 5.44, 38.99], [-11.89, 2.19, 38.99], [-10.29, 3.82, 37.9], [-0.42, 2.19, 36.98], [-2.03, 0.57, 35.89], [-11.99, -2.72, 35.88], [-10.25, 2.19, 35.0], [-0.44, 0.56, 33.79], [-2.26, 2.2, 33.05], [-11.77, -1.06, 33.01], [-10.31, 3.82, 31.73], [-7.0, -1.06, 43.21], [-8.45, 3.82, 41.84], [-5.56, 3.82, 41.83], [-3.72, 2.19, 41.1], [-7.01, 3.82, 39.88], [-8.7, 2.19, 38.99], [-5.32, 2.19, 38.99], [-3.72, 3.82, 37.9], [-6.99, -1.06, 36.99], [-8.6, 3.85, 35.9], [-5.42, 3.81, 35.88], [-3.72, 2.19, 35.0], [-7.01, 3.82, 33.79], [-8.84, -1.06, 33.07], [-5.19, -1.06, 33.03], [-3.73, 3.81, 31.73], [-0.43, 5.45, 43.21], [-1.88, 3.82, 41.84], [-12.13, 0.57, 41.83], [-10.29, -1.06, 41.1], [-0.44, 3.82, 39.88], [-2.13, 2.19, 38.99], [-11.89, -1.06, 38.99], [-10.29, 0.56, 37.9], [-0.44, 5.44, 36.99], [-2.03, 3.81, 35.89], [-11.99, 0.59, 35.88], [-10.33, -1.06, 34.99], [-0.44, 3.82, 33.79], [-2.26, 5.44, 33.02], [-11.75, 2.19, 33.08], [-10.3, 0.57, 31.73], [-7.0, 2.19, 43.21], [-8.45, 0.57, 41.84], [-5.56, 0.57, 41.83], [-3.72, 5.45, 41.1], [-7.01, 0.56, 39.88], [-8.7, -1.06, 38.99], [-5.32, -1.06, 38.99], [-3.72, 0.56, 37.9], [-7.02, 2.19, 36.98], [-8.6, 0.53, 35.89], [-5.42, 0.57, 35.88], [-3.72, 5.44, 34.99], [-7.01, 0.56, 33.79], [-8.82, 2.19, 33.0], [-5.19, 2.19, 33.06], [-3.73, 0.58, 31.74]], "relaxed_positions_A": [[-9.39, 1.08, 7.19], [-11.27, -0.01, 8.74], [-11.27, 2.17, 10.3], [-9.39, 1.08, 13.4], [-11.26, 0.0, 14.96], [-11.26, 2.17, 16.51], [-9.39, 1.08, 19.59], [-11.26, 0.0, 21.15], [-11.26, 2.17, 22.7], [-9.38, 1.08, 25.77], [-11.27, -0.0, 27.31], [-11.27, 2.16, 28.86], [-5.63, 1.08, 7.19], [-7.51, -0.01, 8.74], [-7.51, 2.17, 10.3], [-5.63, 1.08, 13.4], [-7.51, 0.0, 14.96], [-7.51, 2.17, 16.51], [-5.63, 1.08, 19.59], [-7.51, 0.0, 21.15], [-7.51, 2.17, 22.7], [-5.64, 1.08, 25.77], [-7.51, 0.0, 27.33], [-7.52, 2.17, 28.93], [-7.51, 4.33, 7.19], [-9.39, 3.25, 8.74], [-9.39, -1.08, 10.3], [-7.51, 4.34, 13.4], [-9.39, 3.25, 14.96], [-9.39, -1.08, 16.51], [-7.51, 4.34, 19.59], [-9.39, 3.25, 21.15], [-9.39, -1.08, 22.7], [-7.51, 4.33, 25.77], [-9.39, 3.25, 27.31], [-9.38, -1.09, 28.86], [-1.88, 1.08, 7.19], [-3.76, -0.01, 8.74], [-3.76, 2.17, 10.3], [-1.88, 1.08, 13.4], [-3.75, 0.0, 14.96], [-3.75, 2.17, 16.51], [-1.88, 1.08, 19.59], [-3.75, 0.0, 21.15], [-3.75, 2.17, 22.7], [-1.87, 1.08, 25.77], [-3.76, -0.01, 27.31], [-3.76, 2.17, 28.84], [-3.76, 4.33, 7.19], [-5.64, 3.25, 8.74], [-5.63, -1.08, 10.3], [-3.75, 4.34, 13.4], [-5.63, 3.25, 14.96], [-5.63, -1.08, 16.51], [-3.75, 4.34, 19.59], [-5.63, 3.25, 21.15], [-5.63, -1.08, 22.7], [-3.76, 4.33, 25.77], [-5.64, 3.25, 27.32], [-5.64, -1.09, 28.91], [-11.27, -2.17, 7.19], [-0.0, 6.5, 8.74], [-0.0, 2.17, 10.3], [-11.26, -2.17, 13.4], [0.0, 0.0, 14.96], [0.0, 2.17, 16.51], [-11.26, -2.17, 19.59], [0.0, 0.0, 21.15], [0.0, 2.17, 22.7], [-11.27, -2.17, 25.77], [-0.0, 0.0, 27.33], [-13.14, -1.08, 28.93], [-0.0, 4.33, 7.19], [-1.88, 3.25, 8.74], [-1.88, 5.42, 10.3], [0.0, 4.34, 13.4], [-1.88, 3.25, 14.96], [-1.88, 5.42, 16.51], [0.0, 4.34, 19.59], [-1.88, 3.25, 21.15], [-1.88, 5.42, 22.7], [-13.15, 1.08, 25.77], [-1.87, 3.25, 27.32], [-1.88, 5.42, 28.91], [-0.44, 2.2, 43.32], [-1.88, 0.57, 41.94], [-12.13, -2.68, 41.94], [-10.3, 2.2, 41.21], [-0.44, 0.57, 39.99], [-2.13, 5.44, 39.1], [-11.89, 2.19, 39.1], [-10.3, 3.82, 38.01], [-0.42, 2.19, 37.04], [-2.04, 0.58, 35.9], [-11.98, -2.73, 35.9], [-10.26, 2.19, 35.01], [-0.44, 0.56, 33.85], [-2.21, 2.19, 33.08], [-11.81, -1.06, 33.04], [-10.3, 3.82, 31.8], [-7.01, -1.05, 43.32], [-8.45, 3.82, 41.94], [-5.56, 3.82, 41.94], [-3.72, 2.2, 41.21], [-7.01, 3.82, 39.99], [-8.7, 2.19, 39.1], [-5.32, 2.19, 39.1], [-3.72, 3.82, 38.01], [-6.99, -1.06, 37.05], [-8.62, 3.87, 35.9], [-5.41, 3.81, 35.9], [-3.72, 2.19, 35.01], [-7.01, 3.82, 33.85], [-8.8, -1.06, 33.11], [-5.23, -1.06, 33.07], [-3.73, 3.81, 31.8], [-0.44, 5.45, 43.32], [-1.88, 3.82, 41.94], [-12.13, 0.57, 41.94], [-10.3, -1.06, 41.21], [-0.44, 3.82, 39.99], [-2.13, 2.19, 39.1], [-11.89, -1.06, 39.1], [-10.3, 0.57, 38.01], [-0.45, 5.44, 37.05], [-2.04, 3.81, 35.9], [-11.97, 0.61, 35.9], [-10.33, -1.06, 35.01], [-0.44, 3.82, 33.85], [-2.22, 5.44, 33.07], [-11.79, 2.19, 33.11], [-10.29, 0.57, 31.8], [-7.01, 2.2, 43.32], [-8.45, 0.57, 41.94], [-5.56, 0.57, 41.94], [-3.72, 5.45, 41.21], [-7.01, 0.57, 39.99], [-8.7, -1.06, 39.1], [-5.32, -1.06, 39.1], [-3.72, 0.57, 38.01], [-7.03, 2.19, 37.04], [-8.62, 0.52, 35.9], [-5.41, 0.58, 35.9], [-3.73, 5.44, 35.01], [-7.01, 0.56, 33.85], [-8.78, 2.19, 33.04], [-5.23, 2.19, 33.08], [-3.72, 0.57, 31.81]], "largest_force_eV_per_A": 0.017}, "notes_on_the_results": {"warnings": ["The Fermi level has reached r²SCAN's own conduction band, whose carriers hold it back, so the barriers are less sure. The edges are read just behind the relaxed atoms.", "The calculated cell of TiSe differs in shape from its measured one by over 5%, so the fit and the strains may not be the real crystal's."]}, "run_times": ["structure search with the learned potential PET-MAD and D3 (148 atoms): 183 s on 16 vCPUs (AMD EPYC).", "r²SCAN+rVV10 potentials and edges of a bulk crystal in our DFT code (3 atoms): 3 s on 16 vCPUs (AMD EPYC).", "HSE06 band edges of a bulk crystal in our DFT code (3 atoms): 6 s on 16 vCPUs (AMD EPYC).", "r²SCAN+rVV10 relaxation of a slab in our DFT code, 3 runs (64 to 148 atoms): 128 to 1,942 s each on 16 vCPUs (AMD EPYC, Intel Xeon).", "r²SCAN+rVV10 single point of a slab in our DFT code (148 atoms): 349 s on 60 vCPUs (AMD EPYC).", "r²SCAN+rVV10 single point of a slab in our DFT code, 2 runs (64 to 84 atoms): 76 to 421 s each on 16 vCPUs (AMD EPYC, Intel Xeon)."]}